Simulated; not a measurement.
{"formula": "CsGaI4", "space_group": "I-4", "property": "refractive index and optical absorption", "method": {"name": "r²SCAN+rVV10 by independent particles, moved to HSE06's gap, without excitons, local fields, phonons or spin–orbit coupling", "program": "dft", "known_error": "In our tests on 54 crystals with direct gaps over 1.2 eV, it missed the refractive index measured below the gap by 3% on average, while Abbe numbers were about a quarter too high, and absorption near the edge was often only half the measured."}, "notes": ["If p, d or f levels of I form a band edge, spin–orbit coupling mixes them, which can brighten a weak or forbidden transition, though not one that parity forbids.", "The onsets share the error of HSE06's gap. In our tests on 31 oxides and halides of Zn, Cd, Ga, In, Ge, Sn or Sb, HSE06's gap was nearly always narrower than the measured one, by 0.55 eV on average.", "Coordinates of k are in the reciprocal axes of the conventional cell.", "The remaining notes are on the crystal's structure and ground state.", "The gap of a halide in r²SCAN+rVV10 is typically 25 to 35% too narrow, by our tests.", "With spin–orbit coupling a gap in r²SCAN+rVV10 is usually too narrow, so it needn't be nearer the real one than the gap without."], "caution": "Some of these results are doubtful; see the notes after them.", "values": {"refractive_index_at_long_wavelengths": 1.99, "electronic_permittivity": 3.94, "refractive_index_at_589_nm": 2.06, "refractive_index_at_589_nm_by_polarisation": {"across c": 2.07, "along c": 2.04}, "birefringence_at_long_wavelengths": 0.022, "birefringence_at_589_nm": 0.024, "abbe_number": 18, "onset_of_direct_absorption_at_1_per_μm_eV": 3.96, "onset_above_band_gap_eV": 0.34, "onset_of_direct_absorption_at_10_per_μm_eV": 4.03, "direct_absorption_at_589_nm_per_μm": 0, "efficiency_of_an_ideal_solar_cell_0.5_μm_thick_by_direct_absorption_percent": 0.0}, "structure": {"cell": {"a": 9.185, "c": 6.143}, "sites": [["Cs", "2a", 0, 0, 0], ["Ga", "2c", 0, 0.5, 0.25], ["I", "8g", 0.1125, 0.2984, 0.4839]], "relaxed_in": "r²SCAN+rVV10", "starting_structure": "a calculated one from the Alexandria database"}, "ground_state": {"method": "r²SCAN+rVV10", "program": "dft", "energy_above_hull_meV_per_atom": 0, "magnetic_order": "none"}, "notes_on_the_results": {"notes": ["Every transition is moved up by 0.67 eV, which makes the least direct gap 3.95 eV, as in HSE06. The band gap in HSE06 is 3.62 eV, and without phonons nothing is absorbed between the two.", "The transition across r²SCAN+rVV10's least direct gap, at the zone-boundary point k = (1, 0, 0), is weak: its Kane energy 2|p|²/m is 0.06 eV, as a mean over polarisations (0.09 across c and 0.00 along c). That is summed over the 3 transitions within about 0.03 eV of the lowest. The first transition at that point whose mean Kane energy is 1 eV or more lies 1.63 eV higher. But absorption is strong just above that gap, so the transition across the least direct gap doesn't describe the edge.", "Up to 11 eV, the mean ε₂, smoothed by 0.1 eV, has peaks of 4.1 at 4.3 eV and 7.2 at 6.5 eV.", "Spin–orbit coupling, which is left out, narrows the least direct gap by 0.23 eV, and may move the onsets by as much."]}, "run_times": {"this_property": ["HSE06 single point with band energies (6 atoms, 45 k-points, bands at 6 k-points): 31 s on 16 vCPUs (Intel Xeon).", "r²SCAN+rVV10 single point with independent-particle optics (6 atoms, 81 k-points, 89 bands, k·p interpolation between the k-points): 94 s on 4 vCPUs (Intel Xeon).", "r²SCAN+rVV10 single point with independent-particle optics (6 atoms, 81 k-points, 1 k-point for the optics, 17 empty bands): 41 s on 4 vCPUs (Intel Xeon).", "Together these used 17 vCPU-minutes."]}}